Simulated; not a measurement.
{"formula": "LiAgHg2Br6", "space_group": "R-3", "property": "electric field gradients and quadrupole couplings", "method": {"name": "r²SCAN+rVV10", "program": "dft", "known_error": "These runs use's own PAW data, which differ from the ground state's."}, "notes": ["The gradients are for atoms at rest. Vzz is the tensor's principal value of largest size. A coupling is the size of eQVzz/h, for the isotope's tabulated quadrupole moment Q (Stone, IAEA, INDC(NDS)-0833, 2021).", "Spin–orbit coupling is left out, which can move the gradients at and beside Hg. In our tests it moved some heavy elements' by next to nothing, and Bi's in Bi₂Se₃ by over half.", "We haven't compared a gradient at Hg with measurement, so the known error doesn't cover it.", "The remaining notes are on the crystal's structure and ground state.", "r²SCAN+rVV10 puts Cu's and Ag's filled d levels too high, so such a compound's gap is typically 1 to 2 eV too narrow, and can close."], "structure": {"cell": {"a": 7.097, "c": 18.853}, "sites": [["Li", "3a", 0, 0, 0], ["Ag", "3b", 0, 0, 0.5], ["Hg", "6c", 0, 0, 0.2521], ["Br", "18f", 0.0113, 0.368, 0.7488]], "relaxed_in": "r²SCAN+rVV10", "starting_structure": "a calculated one from the Alexandria database"}, "values": {"sites": {"Li": {"Vzz_1e21_V_per_m2": 0.0}, "Ag": {"Vzz_1e21_V_per_m2": 0.0}, "Hg": {"Vzz_1e21_V_per_m2": 49.7, "asymmetry": 0.0, "Vzz_axis": "along c", "isotope": "201Hg", "quadrupole_coupling_size_MHz": 465, "highest_NQR_line_MHz": 232}, "Br": {"Vzz_1e21_V_per_m2": 33.9, "asymmetry": 0.45, "isotope": "79Br", "quadrupole_coupling_size_MHz": 253, "highest_NQR_line_MHz": 131}}}, "ground_state": {"method": "r²SCAN+rVV10", "program": "dft", "energy_above_hull_meV_per_atom": 30, "magnetic_order": "none"}, "notes_on_the_results": {"notes": ["At Li and Ag, Vzz is under 0.005 in size, and is counted as zero."]}, "run_times": {"this_property": ["r²SCAN+rVV10 single point with electric field gradients (10 atoms, 162 k-points): 20 s on 4 vCPUs (Intel Xeon)."]}}